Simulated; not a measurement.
{"series": "A molecule parts over two of the surface's atoms (the proton's relay: none; the surface: fluorinated rutile TiO₂(110), with 5.2 terminal F and 5.2 bridging F per nm²; the site: 2; the cation's halogens: F₂; the atoms to which its halves are drawn: Ti and O)", "what_changes": "the etchant", "about": "These values are gathered from the members' own records, and the series may have further members that aren't given here. A pair of members is compared in the methods that have both. The methods disagree on it if two put it in opposite orders, each by more than any stated margin, and it's otherwise too close to tell if one is within that margin. Signs are counted likewise. A percentage is null where the mean size is within the margin. Agreement between methods doesn't show that they're right.", "quantities": [{"quantity": "the barrier from the lowest earlier minimum on the surface to the saddle, in eV", "methods_and_checks": ["Plane-wave PAW DFT on slabs in the DFT code, with no zero-point terms. A learned potential proposed the structures, r²SCAN+rVV10 converged them, and any other method is a single point on those. This sort of step hasn't been checked against measurements. Where 17 saddles from the same search were set against experiments, mostly for small molecules on silicon and metals, r²SCAN+rVV10's energy from the gas was off by 0.38 eV on average (70% of their mean size), and too low in 16. RPBE has no dispersion term, so can put a state that dispersion binds, as it does a large adsorbed molecule, far too high. The methods' agreement is therefore also counted without it."], "members": [{"member": "HCl", "note": "Its own record lists a doubt. Its path also pulls a cation from its site.", "r²SCAN+rVV10": 1.35, "HSE06-D3(BJ)": 1.46, "rev-vdW-DF2": 1.4, "RPBE": 1.88, "ωB97M-V": 1.63}, {"member": "HF", "note": "Its own record lists a doubt. Its path leads to *TiF₂–F + H (on 1 O), in a form 1.49 eV above the lowest product found in r²SCAN+rVV10. The barrier to that one wasn't calculated.", "r²SCAN+rVV10": 1.09, "HSE06-D3(BJ)": 1.22, "rev-vdW-DF2": 1.18, "RPBE": 1.57, "ωB97M-V": 1.27}], "agreement": {"margin": 0.03, "all methods but RPBE": {"on_each_member's_sign": {"agree": 2, "disagree": 0}, "on_each_pair's_order": {"agree": 1, "disagree": 0}}, "all methods": {"on_each_member's_sign": {"agree": 2, "disagree": 0}, "on_each_pair's_order": {"agree": 1, "disagree": 0}}, "HSE06-D3(BJ) against r²SCAN+rVV10": {"on_each_member's_sign": {"agree": 2, "disagree": 0}, "on_each_pair's_order": {"agree": 1, "disagree": 0}, "mean_difference": 0.12, "mean_absolute_difference_as_percent_of_the_mean_size": 9.8, "mean_absolute_difference_in_changes_between_members_as_percent_of_their_mean_size": 7.7}, "rev-vdW-DF2 against r²SCAN+rVV10": {"on_each_member's_sign": {"agree": 2, "disagree": 0}, "on_each_pair's_order": {"agree": 1, "disagree": 0}, "mean_difference": 0.07, "mean_absolute_difference_as_percent_of_the_mean_size": 5.7, "mean_absolute_difference_in_changes_between_members_as_percent_of_their_mean_size": 15.4}, "ωB97M-V against r²SCAN+rVV10": {"on_each_member's_sign": {"agree": 2, "disagree": 0}, "on_each_pair's_order": {"agree": 1, "disagree": 0}, "mean_difference": 0.23, "mean_absolute_difference_as_percent_of_the_mean_size": 18.9, "mean_absolute_difference_in_changes_between_members_as_percent_of_their_mean_size": 38.5}, "RPBE against r²SCAN+rVV10": {"on_each_member's_sign": {"agree": 2, "disagree": 0}, "on_each_pair's_order": {"agree": 1, "disagree": 0}, "mean_difference": 0.505, "mean_absolute_difference_as_percent_of_the_mean_size": 41.4, "mean_absolute_difference_in_changes_between_members_as_percent_of_their_mean_size": 19.2}}}, {"quantity": "the largest rise on the whole way from the reactants to the products, any desorption included, in eV", "methods_and_checks": ["Plane-wave PAW DFT on slabs in the DFT code, with no zero-point terms. A learned potential proposed the structures, r²SCAN+rVV10 converged them, and any other method is a single point on those. This sort of step hasn't been checked against measurements. Where 17 saddles from the same search were set against experiments, mostly for small molecules on silicon and metals, r²SCAN+rVV10's energy from the gas was off by 0.38 eV on average (70% of their mean size), and too low in 16. RPBE has no dispersion term, so can put a state that dispersion binds, as it does a large adsorbed molecule, far too high. The methods' agreement is therefore also counted without it."], "members": [{"member": "HCl", "note": "Its own record lists a doubt. Its path also pulls a cation from its site.", "r²SCAN+rVV10": 1.35, "HSE06-D3(BJ)": 1.46, "rev-vdW-DF2": 1.4, "RPBE": 1.94, "ωB97M-V": 1.63}, {"member": "HF", "note": "Its own record lists a doubt. Its path leads to *TiF₂–F + H (on 1 O), in a form 1.49 eV above the lowest product found in r²SCAN+rVV10. The barrier to that one wasn't calculated.", "r²SCAN+rVV10": 1.09, "HSE06-D3(BJ)": 1.22, "rev-vdW-DF2": 1.18, "RPBE": 1.62, "ωB97M-V": 1.27}], "agreement": {"margin": 0.03, "all methods but RPBE": {"on_each_member's_sign": {"agree": 2, "disagree": 0}, "on_each_pair's_order": {"agree": 1, "disagree": 0}}, "all methods": {"on_each_member's_sign": {"agree": 2, "disagree": 0}, "on_each_pair's_order": {"agree": 1, "disagree": 0}}, "HSE06-D3(BJ) against r²SCAN+rVV10": {"on_each_member's_sign": {"agree": 2, "disagree": 0}, "on_each_pair's_order": {"agree": 1, "disagree": 0}, "mean_difference": 0.12, "mean_absolute_difference_as_percent_of_the_mean_size": 9.8, "mean_absolute_difference_in_changes_between_members_as_percent_of_their_mean_size": 7.7}, "rev-vdW-DF2 against r²SCAN+rVV10": {"on_each_member's_sign": {"agree": 2, "disagree": 0}, "on_each_pair's_order": {"agree": 1, "disagree": 0}, "mean_difference": 0.07, "mean_absolute_difference_as_percent_of_the_mean_size": 5.7, "mean_absolute_difference_in_changes_between_members_as_percent_of_their_mean_size": 15.4}, "ωB97M-V against r²SCAN+rVV10": {"on_each_member's_sign": {"agree": 2, "disagree": 0}, "on_each_pair's_order": {"agree": 1, "disagree": 0}, "mean_difference": 0.23, "mean_absolute_difference_as_percent_of_the_mean_size": 18.9, "mean_absolute_difference_in_changes_between_members_as_percent_of_their_mean_size": 38.5}, "RPBE against r²SCAN+rVV10": {"on_each_member's_sign": {"agree": 2, "disagree": 0}, "on_each_pair's_order": {"agree": 1, "disagree": 0}, "mean_difference": 0.56, "mean_absolute_difference_as_percent_of_the_mean_size": 45.9, "mean_absolute_difference_in_changes_between_members_as_percent_of_their_mean_size": 23.1}}}, {"quantity": "the saddle's energy from the gas, in eV", "methods_and_checks": ["Plane-wave PAW DFT on slabs in the DFT code, with no zero-point terms. A learned potential proposed the structures, r²SCAN+rVV10 converged them, and any other method is a single point on those. This sort of step hasn't been checked against measurements. Where 17 saddles from the same search were set against experiments, mostly for small molecules on silicon and metals, r²SCAN+rVV10's energy from the gas was off by 0.38 eV on average (70% of their mean size), and too low in 16. RPBE has no dispersion term, so can put a state that dispersion binds, as it does a large adsorbed molecule, far too high. The methods' agreement is therefore also counted without it."], "members": [{"member": "HCl", "note": "Its own record lists a doubt. Its path also pulls a cation from its site.", "r²SCAN+rVV10": 1.13, "HSE06-D3(BJ)": 1.21, "rev-vdW-DF2": 1.23, "RPBE": 1.94, "ωB97M-V": 1.42}, {"member": "HF", "note": "Its own record lists a doubt. Its path leads to *TiF₂–F + H (on 1 O), in a form 1.49 eV above the lowest product found in r²SCAN+rVV10. The barrier to that one wasn't calculated.", "r²SCAN+rVV10": 0.8, "HSE06-D3(BJ)": 0.98, "rev-vdW-DF2": 0.98, "RPBE": 1.62, "ωB97M-V": 1.02}], "agreement": {"margin": 0.03, "all methods but RPBE": {"on_each_member's_sign": {"agree": 2, "disagree": 0}, "on_each_pair's_order": {"agree": 1, "disagree": 0}}, "all methods": {"on_each_member's_sign": {"agree": 2, "disagree": 0}, "on_each_pair's_order": {"agree": 1, "disagree": 0}}, "HSE06-D3(BJ) against r²SCAN+rVV10": {"on_each_member's_sign": {"agree": 2, "disagree": 0}, "on_each_pair's_order": {"agree": 1, "disagree": 0}, "mean_difference": 0.13, "mean_absolute_difference_as_percent_of_the_mean_size": 13.5, "mean_absolute_difference_in_changes_between_members_as_percent_of_their_mean_size": 30.3}, "rev-vdW-DF2 against r²SCAN+rVV10": {"on_each_member's_sign": {"agree": 2, "disagree": 0}, "on_each_pair's_order": {"agree": 1, "disagree": 0}, "mean_difference": 0.14, "mean_absolute_difference_as_percent_of_the_mean_size": 14.5, "mean_absolute_difference_in_changes_between_members_as_percent_of_their_mean_size": 24.2}, "ωB97M-V against r²SCAN+rVV10": {"on_each_member's_sign": {"agree": 2, "disagree": 0}, "on_each_pair's_order": {"agree": 1, "disagree": 0}, "mean_difference": 0.255, "mean_absolute_difference_as_percent_of_the_mean_size": 26.4, "mean_absolute_difference_in_changes_between_members_as_percent_of_their_mean_size": 21.2}, "RPBE against r²SCAN+rVV10": {"on_each_member's_sign": {"agree": 2, "disagree": 0}, "on_each_pair's_order": {"agree": 1, "disagree": 0}, "mean_difference": 0.815, "mean_absolute_difference_as_percent_of_the_mean_size": 84.5, "mean_absolute_difference_in_changes_between_members_as_percent_of_their_mean_size": 3.0}}}, {"quantity": "the adsorption energy, in eV", "methods_and_checks": ["Plane-wave PAW DFT on slabs in the DFT code, with no zero-point terms. A learned potential proposed the structures, r²SCAN+rVV10 converged them, and any other method is a single point on those. This sort of step hasn't been checked against measurements. Where 17 saddles from the same search were set against experiments, mostly for small molecules on silicon and metals, r²SCAN+rVV10's energy from the gas was off by 0.38 eV on average (70% of their mean size), and too low in 16. RPBE has no dispersion term, so can put a state that dispersion binds, as it does a large adsorbed molecule, far too high. The methods' agreement is therefore also counted without it."], "members": [{"member": "HCl", "note": "Its own record lists a doubt. Its path also pulls a cation from its site.", "r²SCAN+rVV10": -0.22, "HSE06-D3(BJ)": -0.25, "rev-vdW-DF2": -0.17, "RPBE": 0.06, "ωB97M-V": -0.21}, {"member": "HF", "note": "Its own record lists a doubt.", "r²SCAN+rVV10": -0.3, "HSE06-D3(BJ)": -0.24, "rev-vdW-DF2": -0.2, "RPBE": 0.05, "ωB97M-V": -0.25}], "agreement": {"margin": 0.03, "all methods but RPBE": {"on_each_member's_sign": {"agree": 2, "disagree": 0}, "on_each_pair's_order": {"agree": 0, "disagree": 0, "too_close_to_tell": 1}}, "all methods": {"on_each_member's_sign": {"agree": 0, "disagree": 2}, "on_each_pair's_order": {"agree": 0, "disagree": 0, "too_close_to_tell": 1}}, "HSE06-D3(BJ) against r²SCAN+rVV10": {"on_each_member's_sign": {"agree": 2, "disagree": 0}, "on_each_pair's_order": {"agree": 0, "disagree": 0, "too_close_to_tell": 1}, "mean_difference": 0.015, "mean_absolute_difference_as_percent_of_the_mean_size": 17.3, "mean_absolute_difference_in_changes_between_members_as_percent_of_their_mean_size": 112.5}, "rev-vdW-DF2 against r²SCAN+rVV10": {"on_each_member's_sign": {"agree": 2, "disagree": 0}, "on_each_pair's_order": {"agree": 0, "disagree": 0, "too_close_to_tell": 1}, "mean_difference": 0.075, "mean_absolute_difference_as_percent_of_the_mean_size": 28.8, "mean_absolute_difference_in_changes_between_members_as_percent_of_their_mean_size": 62.5}, "ωB97M-V against r²SCAN+rVV10": {"on_each_member's_sign": {"agree": 2, "disagree": 0}, "on_each_pair's_order": {"agree": 1, "disagree": 0}, "mean_difference": 0.03, "mean_absolute_difference_as_percent_of_the_mean_size": 11.5, "mean_absolute_difference_in_changes_between_members_as_percent_of_their_mean_size": 50.0}, "RPBE against r²SCAN+rVV10": {"on_each_member's_sign": {"agree": 0, "disagree": 2}, "on_each_pair's_order": {"agree": 0, "disagree": 0, "too_close_to_tell": 1}, "mean_difference": 0.315, "mean_absolute_difference_as_percent_of_the_mean_size": 121.2, "mean_absolute_difference_in_changes_between_members_as_percent_of_their_mean_size": 87.5}}}, {"quantity": "the reaction energy, in eV", "methods_and_checks": ["Plane-wave PAW DFT on slabs in the DFT code, with no zero-point terms. A learned potential proposed the structures, r²SCAN+rVV10 converged them, and any other method is a single point on those. This sort of step hasn't been checked against measurements. Where 17 saddles from the same search were set against experiments, mostly for small molecules on silicon and metals, r²SCAN+rVV10's energy from the gas was off by 0.38 eV on average (70% of their mean size), and too low in 16. RPBE has no dispersion term, so can put a state that dispersion binds, as it does a large adsorbed molecule, far too high. The methods' agreement is therefore also counted without it."], "members": [{"member": "HCl", "note": "Its own record lists a doubt. Its path also pulls a cation from its site. Its path ends as *TiF₂–Cl + H (on 1 O).", "r²SCAN+rVV10": 0.75, "HSE06-D3(BJ)": 0.83, "rev-vdW-DF2": 0.78, "RPBE": 1.0, "ωB97M-V": 0.85}, {"member": "HF", "note": "Its own record lists a doubt. Its path ends as *TiF₂–F + H (on 1 O). It's to the lowest product found, which is at another bond or site than the path. The path's own is +0.43 eV in r²SCAN+rVV10. The lowest product also has Ti103–F127 and Ti103–F130 formed, and O92–Ti103, O94–Ti103 and Ti103–O116 parted, which its energy includes. In the lowest product H134 lies 2.8 Å under Ti103, where it may not get directly from the gas.", "r²SCAN+rVV10": -1.06, "HSE06-D3(BJ)": -0.82, "rev-vdW-DF2": -1.06, "RPBE": -1.22, "ωB97M-V": -1.05}], "agreement": {"margin": 0.03, "all methods but RPBE": {"on_each_member's_sign": {"agree": 2, "disagree": 0}, "on_each_pair's_order": {"agree": 1, "disagree": 0}}, "all methods": {"on_each_member's_sign": {"agree": 2, "disagree": 0}, "on_each_pair's_order": {"agree": 1, "disagree": 0}}, "HSE06-D3(BJ) against r²SCAN+rVV10": {"on_each_member's_sign": {"agree": 2, "disagree": 0}, "on_each_pair's_order": {"agree": 1, "disagree": 0}, "mean_difference": 0.16, "mean_absolute_difference_as_percent_of_the_mean_size": 17.7, "mean_absolute_difference_in_changes_between_members_as_percent_of_their_mean_size": 8.8}, "rev-vdW-DF2 against r²SCAN+rVV10": {"on_each_member's_sign": {"agree": 2, "disagree": 0}, "on_each_pair's_order": {"agree": 1, "disagree": 0}, "mean_difference": 0.015, "mean_absolute_difference_as_percent_of_the_mean_size": 1.7, "mean_absolute_difference_in_changes_between_members_as_percent_of_their_mean_size": 1.7}, "ωB97M-V against r²SCAN+rVV10": {"on_each_member's_sign": {"agree": 2, "disagree": 0}, "on_each_pair's_order": {"agree": 1, "disagree": 0}, "mean_difference": 0.055, "mean_absolute_difference_as_percent_of_the_mean_size": 6.1, "mean_absolute_difference_in_changes_between_members_as_percent_of_their_mean_size": 5.0}, "RPBE against r²SCAN+rVV10": {"on_each_member's_sign": {"agree": 2, "disagree": 0}, "on_each_pair's_order": {"agree": 1, "disagree": 0}, "mean_difference": 0.045, "mean_absolute_difference_as_percent_of_the_mean_size": 22.7, "mean_absolute_difference_in_changes_between_members_as_percent_of_their_mean_size": 22.7}}}]}